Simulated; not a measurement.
{"formula": "Au2VBr6", "space_group": "C2/c", "property": "electric field gradients and quadrupole couplings", "method": {"name": "r²SCAN+U+rVV10 (U = 1 eV on V)", "program": "dft", "known_error": "These runs use the DFT code's usual PAW data, as the ground state did."}, "notes": ["The gradients are for atoms at rest. Vzz is the tensor's principal value of largest size. A coupling is the size of eQVzz/h, for the isotope's tabulated quadrupole moment Q (Stone, IAEA, INDC(NDS)-0833, 2021). A site's number counts its element's sites in the structure's order.", "Spin–orbit coupling is left out, which can move the gradients at and beside Au. In our tests it moved some heavy elements' by next to nothing, and Bi's in Bi₂Se₃ by over half.", "The gradients are those of the magnetic state, whose order, uneven filling of the orbitals or slight distortion can give a site a gradient or an asymmetry that the structure's symmetry forbids. Where it makes a site's atoms differ, the largest is given. An NQR line leaves out the hyperfine field of that order, which would split it.", "The remaining notes are on the crystal's structure and ground state.", "r²SCAN+U+rVV10 can choose the wrong magnetic order, or give one to a crystal that really has none."], "caution": "Some of these results are doubtful; see the notes after them.", "structure": {"cell": {"a": 12.63, "b": 13.094, "c": 6.163, "beta": 92.75}, "sites": [["Au", "8f", 0.1178, 0.0022, 0.3145], ["V", "4e", 0, 0.4158, 0.25], ["Br", "8f", 0.1096, 0.4324, 0.6], ["Br", "8f", 0.1225, 0.3011, 0.1072], ["Br", "8f", 0.1223, 0.1444, 0.5707]], "relaxed_in": "r²SCAN+U+rVV10 (U = 1 eV on V)", "starting_structure": "a calculated one from the Alexandria database"}, "values": {"sites": {"Au": {"Vzz_1e21_V_per_m2": -28.6, "asymmetry": 0.34, "Vzz_axis": "towards a neighbouring Br", "isotope": "197Au", "quadrupole_coupling_size_MHz": 378, "highest_NQR_line_MHz": 193}, "V": {"Vzz_1e21_V_per_m2": 5.57, "asymmetry": 0.36, "isotope": "51V", "quadrupole_coupling_size_MHz": 7.0, "highest_NQR_line_MHz": 1.48}, "Br1": {"Vzz_1e21_V_per_m2": -20.8, "asymmetry": 0.37, "isotope": "79Br", "quadrupole_coupling_size_MHz": 155, "highest_NQR_line_MHz": 79.5}, "Br2": {"Vzz_1e21_V_per_m2": 19.4, "asymmetry": 0.25, "isotope": "79Br", "quadrupole_coupling_size_MHz": 145, "highest_NQR_line_MHz": 73.2}, "Br3": {"Vzz_1e21_V_per_m2": -42.3, "asymmetry": 0.33, "isotope": "79Br", "quadrupole_coupling_size_MHz": 316, "highest_NQR_line_MHz": 161}}}, "ground_state": {"method": "r²SCAN+U+rVV10", "program": "dft", "energy_above_hull_meV_per_atom": 93, "magnetic_order": "ferromagnetic", "kind_of_order_is_decided_in_this_method": false}, "notes_on_the_results": {"notes": ["By Löwdin's projections in the DFT code, Au's d orbitals hold 9.72 electrons, and dxy + dx²−y² − (dxz + dyz)/2 − dz² is +0.22, with z along the axis of Vzz. These counts move charge from anions to cations, so they compare only between sites with like neighbours, and to about 0.03 electron. A positive imbalance makes Vzz more positive, but uneven p orbitals, which aren't counted, often outweigh it.", "The gradient at Au is less sure than the known error says. Those of linear gold(I) were 11 to 38% too small, and those of square-planar gold(III) up to 1.9 mm/s off, most of all where the measured one is near zero.", "At V, Br1, Br2 and Br3, a coarser mesh of k-points may change the gradient by up to a quarter, or by 0.04 × 10²¹ V/m² where it is small.", "The remaining notes are on the crystal's structure and ground state.", "The magnetic order is undecided, since the lowest states are too close to rank with confidence.", "The electrons with a U may settle in several states, and this is the lowest that a search found in this cell.", "The crystal comes out as a metal with its U, which suits insulators: a U favours moments, and an order of charges or orbitals that would open a gap can be missed."]}, "run_times": {"this_property": ["r²SCAN+U+rVV10 single point with electric field gradients (18 atoms, 384 k-points, spin-polarised): 3.5 min on 16 vCPUs (Intel Xeon).", "r²SCAN+U+rVV10 single point with electric field gradients on a coarser k-mesh as a check (18 atoms, 192 k-points, spin-polarised): 64 s on 16 vCPUs (Intel Xeon).", "r²SCAN+U+rVV10 single point (18 atoms, 192 k-points, spin-polarised): 4.6 min on 16 vCPUs (Intel Xeon).", "Together these used 2.4 vCPU-hours."]}}